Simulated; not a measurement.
{"formula": "Sn2VBr6", "space_group": "P2_1/c", "property": "refractive index and optical absorption", "method": {"name": "r²SCAN+U+rVV10 by independent particles, moved to HSE06's gap, without excitons, local fields, phonons or spin–orbit coupling", "program": "dft", "known_error": "We have no test on magnets, and in our tests on 54 other crystals with direct gaps over 1.2 eV, it missed the refractive index measured below the gap by 3% on average."}, "notes": ["In a magnet one shift for all transitions is crude, and those within an ion's own shell, which colour many such crystals, are missing.", "The onsets share the error of HSE06's gap. In our tests on 44 magnetic insulators of 3d metals, HSE06 missed the measured gap, mostly an edge of absorption, by 0.7 eV on average, and was usually too wide.", "Coordinates of k are in the reciprocal axes of the conventional cell.", "The remaining notes are on the crystal's structure and ground state.", "In our tests on five chlorides and bromides, the gap in r²SCAN with a U was up to 1.5 eV too narrow.", "r²SCAN+U+rVV10 can choose the wrong magnetic order, or give one to a crystal that really has none."], "caution": "The crystal's structure or ground state is in some doubt; see the notes after the results.", "values": {"refractive_index_at_long_wavelengths": 2.23, "electronic_permittivity": 4.95, "refractive_index_at_589_nm": 2.35, "refractive_index_at_589_nm_by_polarisation": {"along b": 2.33, "perpendicular to the ab plane": 2.35, "along a": 2.38}, "birefringence_at_long_wavelengths": 0.03, "birefringence_at_589_nm": 0.051, "abbe_number": null, "onset_of_direct_absorption_at_1_per_μm_eV": 2.8, "onset_above_band_gap_eV": 0.25, "onset_of_direct_absorption_at_10_per_μm_eV": 3.82, "direct_absorption_at_589_nm_per_μm": 0, "efficiency_of_an_ideal_solar_cell_0.5_μm_thick_by_direct_absorption_percent": 7.0}, "structure": {"cell": {"a": 6.884, "b": 7.871, "c": 11.989, "beta": 123.94}, "sites": [["Sn", "4e", 0.3313, 0.147, 0.798], ["V", "2a", 0, 0, 0], ["Br", "4e", 0.1507, 0.0247, 0.255], ["Br", "4e", 0.2293, 0.7075, 0.0583], ["Br", "4e", 0.3642, 0.1758, 0.0434]], "relaxed_in": "r²SCAN+U+rVV10 (U = 1 eV on V)", "starting_structure": "a calculated one from the Alexandria database"}, "ground_state": {"method": "r²SCAN+U+rVV10", "program": "dft", "energy_above_hull_meV_per_atom": 9, "magnetic_order": "ferromagnetic", "kind_of_order_is_decided_in_this_method": false}, "notes_on_the_results": {"notes": ["Every transition is moved up by 0.60 eV, which makes the least direct gap 2.62 eV, as in HSE06. The band gap in HSE06 is 2.56 eV, and without a phonon or the flip of a spin nothing is absorbed between the two.", "The transition across r²SCAN+U+rVV10's least direct gap, at a point near k = (0.33, 0, 0), is weak: its Kane energy 2|p|²/m is 0.13 eV, as a mean over polarisations. That is summed over the 2 transitions within about 0.03 eV of the lowest. The first transition at that point whose mean Kane energy is 1 eV or more lies 1.23 eV higher.", "Some polarisation reaches 1 per μm at 2.77 eV, and at 2.94 eV all of them do, a spread of 0.17 eV. The first polarisation lies at 14° from c and the last along b, 90° apart.", "Up to 10 eV, the mean ε₂, smoothed by 0.1 eV, has a peak of 8.3 at 5.8 eV.", "The mean index rises by 0.1225 from 656 to 486 nm, for an Abbe number of 11.0, which doesn't count, since the crystal absorbs at or near those wavelengths.", "Sunlight (AM1.5G) offers 5.5 mA/cm² above the band gap of 2.56 eV, of which a film 500 nm thick on a mirror, with no reflection at its front, absorbs 3.4 by direct transitions. With only the radiative loss of a perfect absorber with that gap, a film's efficiency would be 7.0%.", "The remaining notes are on the crystal's structure and ground state.", "The magnetic order is undecided, since the lowest states are too close to rank with confidence.", "The gap depends on the order: in r²SCAN+U+rVV10 and on the same k-points, another state, with opposed spins and no net moment, has a gap that is 0.05 eV wider."]}, "run_times": {"this_property": ["HSE06 single point with band energies (18 atoms, 18 k-points, bands at 8 k-points, spin-polarised): 78 s on 16 vCPUs (Intel Xeon).", "r²SCAN+U+rVV10 single point with independent-particle optics (18 atoms, 72 k-points, 36-point k-mesh for the optics, 191 bands, k·p interpolation between the k-points, spin-polarised): 97 s on 16 vCPUs (Intel Xeon).", "r²SCAN+U+rVV10 single point with independent-particle optics (18 atoms, 72 k-points, 1 k-point for the optics, 44 empty bands, spin-polarised): 85 s on 16 vCPUs (Intel Xeon).", "Together these used 69 vCPU-minutes."]}}